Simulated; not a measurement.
{"formula": "Mn2(SO4)3", "space_group": "R-3", "property": "lattice thermal conductivity", "of": {"temperature_K": 300}, "method": {"name": "the phonons' Boltzmann equation with three-phonon, four-phonon and isotope scattering but none by spins, and wave-like tunnelling between branches, on forces from r²SCAN+U", "program": "The DFT code, and phono3py 4.13, with our own scripts for the force constants, the four-phonon rates and the isotopes' scattering", "known_error": "In our test of r²SCAN near 300 K on 44 crystals that are bonded in three dimensions, it lay typically 13% above single crystals' measured values and 50% above polycrystals', and one in ten was off by a factor of 2. None of those was a metal or a magnet, or held hydrogen. Our first tests had four-phonon rates from the quartic constants alone. With this record's method, on r²SCAN's or r²SCAN+rVV10's forces from the DFT code, 68 crystals' conductivities near 300 K lay a median of 12% above their measured values, and missed them by a factor of 1.3 on average. Most of those have no molecular ion."}, "notes": ["The crystal is taken as perfectly ordered, and any mixing of its elements on one kind of site, as in a solid solution, would usually lower the conductivity, and greatly if their masses differ widely.", "The conductivity is a mean over directions, for the perfect lattice as it is at 0 K, whether or not that survives to this temperature.", "The force constants were fitted to the forces in 48 randomly displaced supercells, with Born charges found by perturbation theory with PBEsol+U, on the crystal as relaxed in that, with a U of 3.9 eV on Mn.", "The forces are those of the antiferromagnetic state that was calculated, at 0 K. Heat that the spins carry is left out, and so is their scattering of phonons. That scattering would lower the lattice's part, above all where the spins are disordered. In our test at 300 K, MnF₂, MnO and MnTe, and NiO and Fe₂O₃ with a U, came out at 0.7 to 1.4 times their measured conductivities, but Cr₂O₃ at 3.4 times.", "The strongest bonds set the cubic forces' share, which says little of a loosely held atom.", "The carriers' medians are weighted by the heat that each mode carries, and that of the free path needn't be the product of the other two. These medians follow whichever modes still carry the heat, so more scattering can raise them.", "Branches are counted from the lowest at each wavevector.", "The phonons' mesh has 225 wavevectors, and a listed mode's share of the heat is that of all its equivalent wavevectors together. The modes nearest Γ also stand for the longer waves that the mesh misses, so their shares, and those of the lowest frequencies, depend on the mesh.", "Tunnelling between branches is in the conductivity, and is left out of the shares of the heat and of the medians.", "An element's sites are numbered in the order in which the structure lists them.", "The heat capacity and the diffusivity too are the vibrations' alone.", "Wavevectors q are in the reciprocal axes of the conventional cell.", "The remaining notes are on the crystal's structure and ground state.", "In our tests on oxides of divalent Mn or Ni, the gap in r²SCAN with a U was mostly too narrow, by up to 1.8 eV.", "r²SCAN+U can choose the wrong magnetic order, or give one to a crystal that really has none."], "caution": "The crystal's structure or ground state is in some doubt; see the notes after the results.", "values": {"conductivity_W_per_m_K": 2.2, "conductivity_by_axis_W_per_m_K": {"a": 2.3, "b": 2.3, "c": 1.9}, "isotopically_pure_conductivity_W_per_m_K": 2.2, "conductivity_in_100_nm_grains_W_per_m_K": 1.7, "conductivity_by_axis_within_one_100_nm_grain_W_per_m_K": {"a": 1.8, "b": 1.8, "c": 1.6}, "frequency_below_which_heat_is_carried_in_100_nm_grains_cm-1": {"50%": 55, "90%": 190}, "percent_of_heat_by_the_lowest_three_branches_in_100_nm_grains": 68, "lattice_thermal_diffusivity_mm2_per_s": 1.1, "isochoric_heat_capacity_MJ_per_m3_K": 2.07, "heat_carriers": {"median_free_path_nm": 31, "median_speed_km_per_s": 3.1, "median_lifetime_ps": 8.6, "percent_of_heat_capacity_that_carries_half_the_heat": 0.46}, "frequency_below_which_heat_is_carried_cm-1": {"50%": 49, "90%": 156}, "percent_of_heat_by_frequency_cm-1": {"0 to 25": 6, "25 to 50": 48, "50 to 75": 22, "75 to 100": 5, "100 to 125": 4, "125 to 150": 3, "150 to 175": 2, "175 to 200": 2, "200 to 225": 2, "225 to 250": 2, "over 250": 3}, "percent_of_heat_by_branch": {"1": 30, "2": 24, "3": 22, "4": 2, "5": 1, "6": 1, "7 to 102": 19}, "modes_that_carry_the_most_heat": [{"branch": 1, "at": "q = (1/5, 0, 0)", "equivalent_wavevectors": 6, "frequency_cm-1": 32, "speed_km_per_s": 3.2, "lifetime_ps": 27, "percent_of_heat": 8.3}, {"branch": 3, "at": "q = (1/5, 0, 0)", "equivalent_wavevectors": 6, "frequency_cm-1": 49, "speed_km_per_s": 4.5, "lifetime_ps": 13, "percent_of_heat": 7.6}, {"branch": 2, "at": "q = (0, 1/5, 1/3)", "equivalent_wavevectors": 6, "frequency_cm-1": 35, "speed_km_per_s": 3.2, "lifetime_ps": 19, "percent_of_heat": 4.8}, {"branch": 1, "at": "q = (0, 1/5, 1/3)", "equivalent_wavevectors": 6, "frequency_cm-1": 32, "speed_km_per_s": 3.1, "lifetime_ps": 19, "percent_of_heat": 4.7}, {"branch": 3, "at": "q = (0, 0, 1/3)", "equivalent_wavevectors": 2, "frequency_cm-1": 23, "speed_km_per_s": 4.7, "lifetime_ps": 45, "percent_of_heat": 4.2}, {"branch": 3, "at": "q = (1/5, 0, 1/3)", "equivalent_wavevectors": 6, "frequency_cm-1": 55, "speed_km_per_s": 4.4, "lifetime_ps": 8.6, "percent_of_heat": 4.1}, {"branch": 2, "at": "q = (1/5, 0, 1/3)", "equivalent_wavevectors": 6, "frequency_cm-1": 37, "speed_km_per_s": 3.3, "lifetime_ps": 14, "percent_of_heat": 3.7}, {"branch": 2, "at": "q = (1/5, 0, 0)", "equivalent_wavevectors": 6, "frequency_cm-1": 34, "speed_km_per_s": 3.4, "lifetime_ps": 10, "percent_of_heat": 3.6}], "heat_capacity_weighted_anharmonic_linewidth_percent_of_frequency": 1.9, "cubic_forces_at_classical_thermal_displacements_percent_of_harmonic": 14, "four_phonon_percent_of_heat_carrying_phonons_scattering": 10, "tunnelling_percent_of_conductivity": 17}, "structure": {"cell": {"a": 8.08, "c": 23.14}, "sites": [["Mn", "6c", 0, 0, 0.1441], ["Mn", "6c", 0, 0, 0.3409], ["S", "18f", 0.0157, 0.303, 0.2535], ["O", "18f", 0.0481, 0.2323, 0.1995], ["O", "18f", 0.052, 0.8255, 0.0853], ["O", "18f", 0.0848, 0.8605, 0.7036], ["O", "18f", 0.0971, 0.8745, 0.3899]], "relaxed_in": "r²SCAN+U (U = 1.7 eV on Mn)", "starting_structure": "a calculated one from the Alexandria database"}, "ground_state": {"method": "r²SCAN+U", "program": "dft", "energy_above_hull_meV_per_atom": 14, "magnetic_order": "antiferromagnetic"}, "notes_on_the_results": {"notes": ["The isotopes' scattering is by Tamura's formula, with each atom's density of modes from our own sum over 9,803 wavevectors, in place of phono3py's widths.", "The four-phonon rates are our own sum of the golden rule. Beside the quartic constants, their amplitude has the cubic ones in second order, which cancel much of the quartic term where stiff bonds swing.", "Resonances, which the three-phonon rates already count, are subtracted from the four-phonon ones, and a rate that then falls below zero is set to zero.", "The mean conductivity may not be converged, since in the relaxation-time approximation it changes by 20% between a coarser mesh of phonons and this one.", "The conductivity along c may not be converged, since the mesh of phonons has no more wavevectors along c than the coarser one that checks it.", "The values along a and b are rough, since in the relaxation-time approximation they change by 26% between a coarser mesh of phonons and this one.", "The conductivity would be 9% higher without four-phonon scattering, and unchanged in the relaxation-time approximation.", "Our own correction for the longest sound waves, which phono3py's mesh samples poorly, gives 16% of the conductivity.", "The grains' walls are taken to scatter every phonon. The conductivity in grains includes 0.38 W/(m K) of tunnelling, which was calculated again with the walls' scattering added to the modes' widths. The values by axis within one grain include tunnelling.", "Tunnelling isn't calculated again for the mean values without four-phonon scattering and with one isotope of each element, but is held at 0.38 W/(m K).", "By the fitted force constants, the lowest optical mode at Γ is 86 cm⁻¹, with 77% of its kinetic energy on O (27% on O1 and 19% on O3) and 23% on S; and the lowest mode of the waves that double the cell, at q = (1/2, 0, 1/2), is 60 cm⁻¹, with 63% of its kinetic energy on O (27% on O1 and 21% on O2), 20% on S and 17% on Mn. A mode can be low because its atoms are heavy, so these shares needn't show which atom is held most loosely.", "A separate calculation of its harmonic spectrum, by frozen waves, found no imaginary mode at its own wavevectors.", "The remaining notes are on the crystal's structure and ground state.", "The crystal lies 14 meV per atom above another structure of this formula, one from the Materials Project in space group P2_1/c."]}, "run_times": {"this_property": ["Drawing of randomly displaced supercells: 3 s on 4 vCPUs (Intel Xeon).", "r²SCAN+U single point, 52 runs (spin-polarised): from 16 s (102 atoms, 4 k-points) to 3.2 min (170 atoms, 12 k-points) on 16 vCPUs, summing to 52 min.", "PBEsol+U single point (34 atoms, 25 k-points, spin-polarised): 30 s on 4 vCPUs (Intel Xeon).", "PBEsol+U single point, 2 runs (34 atoms, spin-polarised): 17 s (128 k-points) and 19 s (98 k-points) on 16 vCPUs (AMD EPYC).", "PBEsol+U relaxation, 2 runs (34 atoms, spin-polarised): 13 s (50 k-points, 2 steps) and 18 s (25 k-points, 9 steps) on 16 vCPUs (AMD EPYC).", "PBEsol+U single point with band energies, 2 runs (34 atoms, 98 k-points, spin-polarised): 32 s (bands at 44 k-points) and 36 s (bands at 70 k-points) on 16 vCPUs (AMD EPYC).", "PBEsol+U DFPT permittivity and Born charges with their ground state (34 atoms, 4×4×4 k-mesh, further k-points of its own for the field's response, spin-polarised): 91 s on 16 vCPUs (AMD EPYC).", "phono3py and our own script, phonon Boltzmann transport with three-phonon scattering and randomly sampled four-phonon processes, after a fit of force constants to given forces (34 atoms, 225 three-phonon q-points): 15 min on 16 vCPUs (AMD EPYC).", "Together these used 19 vCPU-hours."]}}